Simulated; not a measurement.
{"formula": "Ti4CrSb2", "space_group": "I4/mcm", "property": "magnetocrystalline anisotropy and orbital moments", "method": {"name": "r²SCAN with spin–orbit coupling, in the projected form, by second variation, summed by tetrahedra", "program": "dft", "known_error": "On 20 ferromagnetic metals in our tests, given their measured structures and orders, it had the measured easy direction for 16 and the anisotropy constant within a factor of two for 10, but another order can reverse its sign. r²SCAN has no unique form for spins that can tilt. On 60 random magnets with small cells, in the DFT code but with smearing, older PAW data and coarser k-meshes, the spin–orbit part in its multicollinear form, which we trust less, differed from the projected form's by a median of 21%, and had the other sign for 6. In the projected form, second variation came within 10% of self-consistent runs for 56 of the 58 of those that had both."}, "notes": ["The anisotropy is for 0 K, and includes the dipolar energy. We haven't tested the orbital moments against measurements.", "The remaining notes are on the crystal's structure and ground state.", "r²SCAN puts the magnetic metals Cr, Fe and Co too low in energy beside many of their compounds, so one that has been made can seem unstable, most of all where that element is among its competing phases."], "caution": "The crystal's structure or ground state is in some doubt; see the notes after the results.", "values": {"anisotropy_constant_MJ_per_m3": 0.03, "anisotropy_energy_meV_per_magnetic_atom": 0.025, "easy_axis": "c", "direction_is_clear_of_the_k_point_error": true, "orbital_moments_μB": {"spins along c": {"Ti": -0.002, "Cr": -0.005}, "spins along a": {"Ti": -0.004, "Cr": -0.01}}}, "structure": {"cell": {"a": 10.334, "c": 5.017}, "sites": [["Ti", "16k", 0.0801, 0.1985, 0], ["Cr", "4a", 0, 0, 0.25], ["Sb", "8h", 0.1454, 0.6454, 0]], "relaxed_in": "r²SCAN", "starting_structure": "a guess, made by putting other elements into another crystal's structure, and relaxing or resizing it with learned potentials"}, "ground_state": {"method": "r²SCAN", "program": "dft", "energy_above_hull_meV_per_atom": 91, "magnetic_order": "ferrimagnetic", "kind_of_order_is_decided_in_this_method": false}, "notes_on_the_results": {"notes": ["Spin–orbit coupling is added to the collinear state by second variation. In r²SCAN the spin moments within atomic spheres are Ti 0.22, Cr −0.84, Sb −0.03 μB.", "The easy axis is c. Spins at right angles to it, along a, cost 0.0250 meV per magnetic atom more, so K = 0.0299 MJ/m³, to within about 0.0094 from the k-points and how they are summed.", "In meV per magnetic atom, the energy along a less that along c is made of +0.0074 from spin–orbit coupling in second variation with smearing, +0.0068 from removing the smearing and +0.0107 from the dipolar fields between the atoms (without a sample's shape). Half the change in each element's spin–orbit energy is Ti −0.0067, Cr +0.0189, Sb −0.0020. That splits what two elements cause together equally between them, and would add up to the first part if second order were exact. The shares leave out what removing the smearing adds, so they are at best a rough guide to which element causes the anisotropy.", "Orbital moments are means over a site's atoms, projected on orthogonalised (Löwdin) atomic orbitals, in second variation, and positive where parallel to the atom's spin.", "The dipolar part is summed over the spin density of the run without spin–orbit coupling. It leaves out each atom's field on itself, taking an atom to be all the points that lie nearest to it.", "In its projected form, r²SCAN sees the spin density only along the direction that is being tested, so a tilt of the spins away from that direction has no exchange field.", "The finest k-mesh has 1,536 points. The directions' energies are summed on it by tetrahedra, which have no smearing but converge more slowly with the k-mesh. The density, the spin and orbital moments and the elements' shares have a Gaussian smearing of 0.1 eV. The PAW data and the cutoff, of 528 eV, are the defaults of the DFT code.", "The remaining notes are on the crystal's structure and ground state.", "The magnetic order is undecided, since the lowest states are too close to rank with confidence. DFT often gives a metal weak moments that the real one lacks, so this one's may not be real."]}, "run_times": {"this_property": ["r²SCAN single point (14 atoms, 192 k-points, spin-polarised): 2.4 min on 4 vCPUs (Intel Xeon).", "NumPy and SciPy, dipolar sum over the spin density: 21 s on 4 vCPUs (Intel Xeon).", "r²SCAN single point with force-theorem magnetic anisotropy, continued from the converged state (14 atoms, 192 k-points, 1,536-point k-mesh for the non-self-consistent bands, spin-polarised): 12 min on 4 vCPUs (Intel Xeon).", "Together these used 59 vCPU-minutes."]}}